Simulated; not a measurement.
{"formula": "Sr2GeO4", "space_group": "P2_1/c", "property": "electric field gradients and quadrupole couplings", "method": {"name": "r²SCAN", "program": "dft", "known_error": "In our tests on 74 crystals, 83 quadrupole couplings of various elements lay typically 10% from the measured ones, and within 25% four times in five, though small ones can be far off."}, "notes": ["The gradients are for atoms at rest. Vzz is the tensor's principal value of largest size. A coupling is the size of eQVzz/h, for the isotope's tabulated quadrupole moment Q (Stone, IAEA, INDC(NDS)-0833, 2021). A site's number counts its element's sites in the structure's order.", "The remaining notes are on the crystal's structure and ground state.", "The gap in r²SCAN is typically 20 to 30% too narrow, by our tests."], "caution": "Some of these results are doubtful; see the notes after them.", "values": {"sites": {"Sr1": {"Vzz_1e21_V_per_m2": 4.79, "asymmetry": 0.83, "isotope": "87Sr", "quadrupole_coupling_size_MHz": 35.3, "highest_NQR_line_MHz": 5.54}, "Sr2": {"Vzz_1e21_V_per_m2": -6.06, "asymmetry": 0.54, "isotope": "87Sr", "quadrupole_coupling_size_MHz": 44.7, "highest_NQR_line_MHz": 7.27}, "Ge": {"Vzz_1e21_V_per_m2": 3.64, "asymmetry": 0.6, "isotope": "73Ge", "quadrupole_coupling_size_MHz": 17.3, "highest_NQR_line_MHz": 2.79}, "O1": {"Vzz_1e21_V_per_m2": 7.86, "asymmetry": 0.16, "Vzz_axis": "towards a neighbouring Ge", "isotope": "17O", "quadrupole_coupling_size_MHz": 4.86, "highest_NQR_line_MHz": 1.45}, "O2": {"Vzz_1e21_V_per_m2": 7.77, "asymmetry": 0.23, "Vzz_axis": "towards a neighbouring Ge", "isotope": "17O", "quadrupole_coupling_size_MHz": 4.81, "highest_NQR_line_MHz": 1.43}, "O3": {"Vzz_1e21_V_per_m2": 8.72, "asymmetry": 0.29, "Vzz_axis": "towards a neighbouring Ge", "isotope": "17O", "quadrupole_coupling_size_MHz": 5.4, "highest_NQR_line_MHz": 1.59}, "O4": {"Vzz_1e21_V_per_m2": 8.23, "asymmetry": 0.25, "Vzz_axis": "towards a neighbouring Ge", "isotope": "17O", "quadrupole_coupling_size_MHz": 5.1, "highest_NQR_line_MHz": 1.51}}}, "structure": {"cell": {"a": 5.844, "b": 7.218, "c": 11.096, "beta": 116.92}, "sites": [["Sr", "4e", 0.0193, 0.0028, 0.3002], ["Sr", "4e", 0.2994, 0.6535, 0.571], ["Ge", "4e", 0.347, 0.217, 0.5821], ["O", "4e", 0.1437, 0.1693, 0.138], ["O", "4e", 0.2653, 0.1709, 0.9253], ["O", "4e", 0.2753, 0.5176, 0.061], ["O", "4e", 0.3269, 0.7472, 0.3081]], "relaxed_in": "r²SCAN", "starting_structure": "a calculated one from the Materials Project"}, "ground_state": {"method": "r²SCAN", "program": "dft", "energy_above_hull_meV_per_atom": 0, "magnetic_order": "none"}, "notes_on_the_results": {"notes": ["By Löwdin's projections, O1's p orbital along the axis of Vzz holds 1.54 electrons, and the two across it 1.75 each on average; O3's p orbital along the axis of Vzz holds 1.53 electrons, and the two across it 1.75 each on average; O4's p orbital along the axis of Vzz holds 1.54 electrons, and the two across it 1.75 each on average. These counts move charge from anions to cations, so they compare only between sites with like neighbours, and to about 0.03 electron. They can explain a change of tens of percent in a gradient, but no smaller one.", "Where the asymmetry is near 1, Vzz's sign and axis say little."]}, "run_times": {"this_property": ["r²SCAN single point with electric field gradients (28 atoms, 90 k-points): 8 s on 16 vCPUs (AMD EPYC).", "r²SCAN single point (28 atoms, 90 k-points): 10 s on 16 vCPUs (AMD EPYC).", "Together these used 4.8 vCPU-minutes."]}}